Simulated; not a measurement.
{"formula": "CaMg14FeO16", "space_group": "P4/mmm", "property": "orbital make-up of the electronic states", "method": {"name": "r²SCAN+U (U = 2.5 eV on Fe), with Löwdin's projections of the states", "program": "our DFT code", "known_error": "In our tests on eleven compounds of Cr to Ni, VASP's U, which acts on other orbitals than our DFT code's, gave the d states 1 to 9 points more of the valence edge, in one made the lowest empty state another band's, and moved the d states' centre up by up to 0.4 eV and the anion's p down by up to 0.6 in the five where those were compared, while another choice of orbitals often changes a share by 10 to 60% of itself."}, "notes": ["Our DFT code projects the states on free atoms' orbitals, made orthogonal by Löwdin's method, and our own script averages over energy, so counts and shares are approximate.", "A shell's centre is the mean energy of the middle 80% of its filled states, over all its element's atoms, and its marks are the means around their 10% and 90% points. Its count includes its share of the bonds, so a formally empty shell has one too.", "What a shell has below the lowest energy that is counted, as in the 2s bands of N, O and F, is left out, so its count can be short.", "Energies are from the valence-band top, and states are counted down to −12 eV. A shell may have gaps between its marks, so its centre is a mean and needn't be a level. Weight in a distant band can pull a mark far out, and the centre too.", "The U lowers the filled states of the shell that it acts on and raises the empty ones, so these figures depend on its size.", "The shares of the highest filled and the lowest empty state are means over any states that are degenerate with them. Those within 0.3 eV can differ, since a flatter band nearby can outweigh that state.", "The rest of the states lies in shells that aren't named, such as most elements' outer s, or in no orbital, as between the atoms. At the lowest empty state it is so large that the named shells are a poor description. Most metals' empty p shells aren't projected on, so their neighbours' counts and shares take in part of that weight.", "The empty d shell of Ca is projected on for the shares, and not for the counts.", "The d shell of Ca is wide enough to take in part of the neighbours' states, so its weight in the filled states can be too high.", "The remaining notes are on the crystal's structure and ground state.", "In our tests on oxides, the gap in r²SCAN with a U missed measured ones by 0.5 eV on average, and was about as often too wide as too narrow.", "r²SCAN+U can choose the wrong magnetic order, or give one to a crystal that really has none."], "caution": "The crystal's structure or ground state is in some doubt; see the notes after the results.", "structure": {"cell": {"a": 8.524, "c": 4.263}, "sites": [["Ca", "1a", 0, 0, 0], ["Mg", "2f", 0, 0.5, 0], ["Mg", "4j", 0.2535, 0.2535, 0], ["Mg", "4m", 0.2556, 0, 0.5], ["Mg", "4o", 0.248, 0.5, 0.5], ["Fe", "1c", 0.5, 0.5, 0], ["O", "1b", 0, 0, 0.5], ["O", "1d", 0.5, 0.5, 0.5], ["O", "2e", 0, 0.5, 0.5], ["O", "4k", 0.2507, 0.2507, 0.5], ["O", "4l", 0.2632, 0, 0], ["O", "4n", 0.2464, 0.5, 0]], "relaxed_in": "r²SCAN+U (U = 2.5 eV on Fe)", "starting_structure": "a calculated one from the Materials Project"}, "values": {"filled_shells": {"Fe 3d": {"electrons_per_atom": 6.2, "centre_eV": -3.39, "lower_mark_eV": -6.1, "upper_mark_eV": -0.2}, "O 2p": {"electrons_per_atom": 5.5, "centre_eV": -3.72, "lower_mark_eV": -5.7, "upper_mark_eV": -2.4}}, "shares_within_0.3_eV_of_the_valence_band_top_percent": {"Fe 3d": 86, "O 2p": 13, "the rest": 1}, "shares_within_0.3_eV_of_the_conduction_band_bottom_percent": {"Fe 3d": 91, "O 2p": 4, "the rest": 5}, "shares_of_the_highest_filled_state_percent": {"Fe 3d": 86, "O 2p": 13, "the rest": 1}, "shares_of_the_lowest_empty_state_percent": {"O 2p": 1, "the rest": 99}}, "ground_state": {"method": "r²SCAN+U", "program": "our DFT code", "energy_above_hull_meV_per_atom": 43, "magnetic_order": "antiferromagnetic"}, "notes_on_the_results": {"notes": ["The remaining notes are on the crystal's structure and ground state.", "The lowest calculated mixture of competing phases rests on the fitted energy of Fe, with which that metal's compounds are usually off by 0.1 eV for each of its atoms, and seldom by over 0.3. Alloys and other metal-rich compounds of Fe are left out in r²SCAN+U, and one of them might lower the mixture.", "The electrons with a U may settle in several states, and this is the lowest that a search found in this cell."]}, "run_times": {"this_property": ["Our DFT code, r²SCAN+U single point with density of states, 2 runs (64 atoms, 48 k-points, 448-point k-mesh for the density of states, spin-polarised): 3.6 to 7.0 min each on 16 vCPUs.", "Of these, the runs added for the analysis of the shells (methods run: r²SCAN+U) used 1.9 vCPU-hours.", "Of these, the runs added for the analysis of the band edges (methods run: r²SCAN+U) used 58 vCPU-minutes.", "A calculation may also rest on runs that weren't added for it."]}}